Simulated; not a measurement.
{"material": "P-6m2 LiPd(10-10) on Fm-3m PrH₂(111)", "family": "joints between two conductors", "design": {"substrate": "PrH2", "film": "LiPd", "fit": 1}, "method": "One abrupt interface between two stoichiometric slabs in vacuum, at 0 K, with the film strained to the substrate. Indices are on the axes of each space group's standard setting. Each crystal was relaxed beforehand in r²SCAN+rVV10 in VASP. The learned potential PET-MAD ranked its faces and endings, and with D3 chose the arrangement, and but for magnetic metals and some other magnets set the film's thinning and inner displacements and each slab's far face, which DFT holds as they are. r²SCAN+rVV10 in our DFT code (PAW, 480 eV, dipole correction) relaxed up to 6 Å on each side of the interface, and the same atoms of each slab alone, for up to three pairs of endings. The values are those of the pair with the highest work of separation less the cost of its two cuts, which is the potential's less what the bare slabs gain in DFT.", "check_against_measurements": {"summary": "The works were compared with published values for 30 pairs. The 6 pairs of solid elements, whose values rest on estimated surface energies, were 0.27 J/m² off (root mean square), but the 24 of a metal on a carbide, nitride or boride, mostly measured as liquid drops and then raised by 28% (the median by which the solid metals' calculated surface energies exceed their liquids' measured surface tensions), were 1.3 J/m² too high on average, and their differences hardly beat predicting none (1.15 against 1.26 J/m²). The work functions of 41 faces, nearly all of elements, were 0.31 eV off, and 0.11 eV too low on average. Works between other compounds, and the distance, are unchecked. About a fifth of the library was added after this comparison: most of its magnets, ordered alloys and semimetals, every crystal of over 24 atoms, and those with Pr, Nd or a noble gas.", "properties": {"work of separation": {"bar": "missed, with an error in a change of 1.18 J/m², against a bar of 0.45 and 1.44 for predicting no change", "least_change_taken_as_resolved": "1.45 J/m²"}, "contact potential": {"bar": "missed, with an error in a change of 0.41 eV, against a bar of 0.30 and 0.82 for predicting no change", "least_change_taken_as_resolved": "0.45 eV"}}}, "warnings": ["The 4f electrons of Pr are held in the core, as for a trivalent atom, by pslibrary's PAW files with an added f projector that was set by agreement with VASP.", "Nothing tests how far the two crystals would react in time, or whether this interface could be grown. Other faces, endings or oxygen contents can give very different values."], "caution": "Some of these results are doubtful; see the notes after them.", "substrate": {"formula": "PrH2", "space_group": "Fm-3m", "lattice_lengths_A": [5.542, 5.542, 5.542], "face": "(111)", "cells_in_the_ending": 1, "outer_planes_before_relaxing": "H, Pr at 0.8 Å, H at 1.6 Å", "on_the_relaxed_bare_face": "each element's outermost atom lies at a depth of 0.0 Å for H and 0.9 Å for Pr", "bare_work_function_eV": 2.87}, "film": {"formula": "LiPd", "space_group": "P-6m2", "lattice_lengths_A": [2.76, 2.76, 4.127], "face": "(10-10)", "cells_in_the_ending": 1, "outer_planes_before_relaxing": "Pd, Li at 0.8 Å, Pd at 2.4 Å", "on_the_relaxed_bare_face": "each element's outermost atom lies at a depth of 0.0 Å for Pd and 0.3 Å for Li", "note": "The lattice lengths are the unstrained crystal's, and the bare levels the strained film's.", "bare_work_function_eV": 4.52}, "fit": "8 cells of LiPd(10-10) on 7 of PrH₂(111), with [2-423] along [1-21], in 93.1 Å² and 164 atoms; the film is strained by +4.2% and −2.0% in the plane and +0.2% along its normal", "values": {"work_of_separation_J_per_m2": 2.19, "shortest_distance_across_A": 1.74, "contact_potential_eV": 1.65}, "standard_errors": {}, "definitions": {"work_of_separation_J_per_m2": "The energy to part the interface into two relaxed slabs, with the film still strained.", "shortest_distance_across_A": "The shortest distance between an atom of the substrate and one of the film.", "contact_potential_eV": "The film's work function less the substrate's, on the bare faces that join."}, "search": ["the learned potential PET-MAD, with D3's dispersion, relaxed 32 placings, and has a work of separation of 2.48 J/m² for this one", "PrH₂ ends, before relaxing and in one cell of its face, in H, Pr at 0.8 Å, H at 1.6 Å", "LiPd ends, before relaxing and in one cell of its face, in Pd, Li at 0.8 Å, Pd at 2.4 Å", "the potential has no spin, and was given La in place of Pr"], "other_endings": [], "bonding": "shortest distance across 1.74 Å (Pd–H, the film's atom first); contacts within 1.17 times their covalent radii and 0.7 Å of both atoms' shortest: Pd–H 4.3 per nm² at 1.74–1.78 Å, Pd–Pr 4.3 per nm² at 2.73–3.03 Å, Li–Pr 4.3 per nm² at 3.26–3.34 Å", "structure": {"cell_A": [[0.0, 6.787, 0.0], [-13.715, -3.393, 0.0], [0.0, 0.0, 38.4]], "symbols": "H Pr H H Pr H H Pr H H Pr H H Pr H H Pr H H Pr H H Pr H H Pr H H Pr H H Pr H H Pr H H Pr H H Pr H H Pr H H Pr H H Pr H H Pr H H Pr H H Pr H H Pr H H Pr H H Pr H H Pr H H Pr H H Pr H H Pr H H Pr H Li Pd Li Pd Li Pd Li Pd Li Pd Li Pd Li Pd Li Pd Li Pd Li Pd Li Pd Li Pd Li Pd Li Pd Li Pd Li Pd Li Pd Li Pd Li Pd Li Pd Li Pd Li Pd Li Pd Li Pd Li Pd Li Pd Li Pd Li Pd Li Pd Li Pd Li Pd Li Pd Li Pd Li Pd Li Pd Li Pd Li Pd Li Pd Li Pd Li Pd", "substrate_atoms": 84, "positions_from_the_learned_potential_A": [[-11.76, 2.26, 7.46], [-7.84, -0.0, 8.4], [-9.81, 1.13, 9.17], [-7.84, 0.0, 10.74], [-9.8, 1.13, 11.62], [-11.76, 2.26, 12.48], [-9.8, 1.11, 14.08], [-11.74, 2.25, 14.93], [-7.84, 0.0, 15.77], [-11.73, 2.3, 17.36], [-11.73, 0.03, 18.38], [-9.67, 1.17, 18.98], [-7.84, 2.26, 7.46], [-3.92, -0.0, 8.4], [-5.89, 1.13, 9.17], [-3.92, 0.0, 10.74], [-5.88, 1.13, 11.62], [-7.84, 2.26, 12.48], [-5.88, 1.14, 14.07], [-7.85, 2.26, 14.92], [-3.95, -0.02, 15.62], [-7.84, 2.08, 17.32], [-7.76, -0.15, 18.25], [-5.86, 1.12, 18.8], [-9.8, -1.13, 7.46], [-5.88, 3.39, 8.4], [-7.85, 4.52, 9.17], [-5.88, 3.39, 10.74], [-7.84, 4.52, 11.62], [-9.8, -1.13, 12.48], [-7.86, 4.52, 14.06], [-9.8, -1.14, 14.93], [-5.85, 3.37, 15.67], [-9.85, -1.07, 17.34], [-9.71, 3.43, 18.29], [-7.83, 4.46, 17.05], [-3.92, 2.26, 7.46], [-0.0, 6.78, 8.4], [-1.97, 1.13, 9.17], [-0.0, 0.0, 10.74], [-1.96, 1.13, 11.62], [-3.92, 2.26, 12.48], [-1.93, 1.15, 14.02], [-3.87, 2.26, 14.89], [-13.66, 3.38, 15.78], [-3.99, 2.32, 17.3], [-3.91, 0.02, 18.09], [-1.95, 1.22, 16.68], [-5.88, -1.13, 7.46], [-1.96, 3.39, 8.4], [-3.93, 4.52, 9.17], [-1.96, 3.39, 10.74], [-3.92, 4.52, 11.62], [-5.88, -1.13, 12.48], [-3.9, 4.53, 14.07], [-5.89, -1.14, 14.87], [-1.94, 3.47, 15.68], [-5.79, -1.13, 17.25], [-5.91, 3.37, 18.14], [-3.96, 4.51, 19.11], [-0.0, 2.26, 7.46], [-9.8, 3.39, 8.4], [-11.76, -2.27, 9.17], [-9.8, 3.39, 10.74], [-11.75, -2.26, 11.62], [0.0, 2.26, 12.48], [-11.76, -2.26, 14.08], [-0.0, 2.26, 14.94], [-9.82, 3.38, 15.8], [-13.63, -1.02, 17.35], [-0.11, 0.11, 18.22], [-11.79, -2.31, 18.77], [-1.96, 5.66, 7.46], [-11.76, -0.0, 8.4], [-0.01, 4.52, 9.17], [-11.76, 0.0, 10.74], [-13.71, 1.13, 11.62], [-1.96, 5.66, 12.48], [-13.71, 1.12, 14.08], [-1.93, 5.7, 14.9], [-11.76, 0.0, 15.84], [-1.96, 5.58, 17.32], [-1.99, 3.37, 18.14], [-0.03, 4.62, 18.72], [-10.97, 1.45, 30.94], [-11.82, 3.78, 30.0], [-10.1, 2.52, 28.49], [-12.68, 2.72, 27.64], [-10.97, 1.45, 26.07], [-11.83, 3.78, 25.26], [-10.1, 2.5, 23.75], [-12.63, 2.69, 22.84], [-9.38, 3.62, 21.52], [-11.84, 3.83, 20.46], [-9.25, 3.57, 30.94], [-10.11, -0.89, 30.0], [-8.39, 4.64, 28.49], [-10.97, -1.94, 27.64], [-9.26, 3.57, 26.07], [-10.11, -0.88, 25.28], [-8.36, 4.66, 23.71], [-10.98, -1.93, 22.93], [-7.49, -0.83, 21.44], [-9.96, -0.96, 20.5], [-12.68, -0.67, 30.94], [-13.54, 1.66, 30.0], [-11.82, 0.4, 28.49], [-0.68, 4.0, 27.64], [-12.68, -0.67, 26.07], [-13.55, 1.67, 25.25], [-11.84, 0.4, 23.74], [-0.68, 4.01, 22.87], [-10.99, 1.46, 21.33], [-13.45, 1.54, 20.45], [-0.68, 0.6, 30.94], [-1.54, 2.93, 30.0], [-13.53, -1.72, 28.49], [-2.39, 1.88, 27.64], [-0.68, 0.6, 26.07], [-1.55, 2.94, 25.25], [-13.56, -1.76, 23.72], [-2.4, 1.89, 22.88], [-12.57, -0.73, 21.45], [-1.21, 2.66, 20.54], [-4.11, 3.14, 30.94], [-4.97, 5.48, 30.0], [-3.24, 4.21, 28.49], [-5.82, 4.42, 27.64], [-4.11, 3.15, 26.07], [-4.97, 5.48, 25.23], [-3.29, 4.22, 23.66], [-5.85, 4.42, 22.84], [-2.37, 5.15, 21.16], [-4.96, 5.41, 20.43], [-2.4, 5.27, 30.94], [-3.25, 0.81, 30.0], [-1.53, 6.34, 28.49], [-4.11, -0.25, 27.64], [-2.4, 5.27, 26.07], [-3.27, 0.81, 25.24], [-1.6, 6.29, 23.71], [-4.13, -0.23, 22.8], [-0.63, 0.4, 21.43], [-3.05, 0.76, 20.46], [-5.82, 1.02, 30.94], [-6.68, 3.36, 30.0], [-4.96, 2.09, 28.49], [-7.54, 2.3, 27.64], [-5.83, 1.03, 26.07], [-6.67, 3.35, 25.23], [-4.97, 2.09, 23.62], [-7.52, 2.26, 22.8], [-4.06, 3.12, 21.17], [-7.12, 3.7, 20.46], [-7.54, -1.1, 30.94], [-8.39, 1.23, 30.0], [-6.67, -0.03, 28.49], [-9.25, 0.18, 27.64], [-7.54, -1.09, 26.07], [-8.38, 1.24, 25.25], [-6.62, 0.02, 23.7], [-9.29, 0.2, 22.91], [-5.86, 1.16, 20.9], [-8.62, 1.42, 20.48]], "relaxed_positions_A": [[-11.76, 2.26, 7.46], [-7.84, -0.0, 8.4], [-9.81, 1.13, 9.17], [-7.84, 0.0, 10.74], [-9.8, 1.13, 11.62], [-11.76, 2.26, 12.48], [-9.81, 1.14, 14.03], [-11.75, 2.27, 14.88], [-7.85, -0.01, 15.66], [-11.76, 2.33, 17.28], [-11.74, 0.04, 18.15], [-9.68, 1.19, 19.04], [-7.84, 2.26, 7.46], [-3.92, -0.0, 8.4], [-5.89, 1.13, 9.17], [-3.92, 0.0, 10.74], [-5.88, 1.13, 11.62], [-7.84, 2.26, 12.48], [-5.88, 1.15, 14.02], [-7.86, 2.24, 14.83], [-3.93, 0.02, 15.55], [-7.85, 2.13, 17.21], [-7.82, -0.07, 18.06], [-5.87, 1.14, 18.69], [-9.8, -1.13, 7.46], [-5.88, 3.39, 8.4], [-7.85, 4.52, 9.17], [-5.88, 3.39, 10.74], [-7.84, 4.52, 11.62], [-9.8, -1.13, 12.48], [-7.86, 4.52, 14.03], [-9.83, -1.11, 14.84], [-5.9, 3.4, 15.59], [-9.87, -1.08, 17.23], [-9.72, 3.44, 18.15], [-7.85, 4.5, 17.17], [-3.92, 2.26, 7.46], [-0.0, 6.78, 8.4], [-1.97, 1.13, 9.17], [-0.0, 0.0, 10.74], [-1.96, 1.13, 11.62], [-3.92, 2.26, 12.48], [-1.94, 1.15, 14.02], [-3.93, 2.3, 14.81], [-13.71, 3.41, 15.68], [-4.01, 2.33, 17.23], [-3.95, 0.04, 17.94], [-1.99, 1.2, 17.0], [-5.88, -1.13, 7.46], [-1.96, 3.39, 8.4], [-3.93, 4.52, 9.17], [-1.96, 3.39, 10.74], [-3.92, 4.52, 11.62], [-5.88, -1.13, 12.48], [-3.92, 4.54, 14.01], [-5.86, -1.11, 14.8], [-1.95, 3.42, 15.62], [-5.84, -1.1, 17.18], [-5.94, 3.4, 17.99], [-4.0, 4.56, 18.98], [-0.0, 2.26, 7.46], [-9.8, 3.39, 8.4], [-11.76, -2.27, 9.17], [-9.8, 3.39, 10.74], [-11.75, -2.26, 11.62], [0.0, 2.26, 12.48], [-11.76, -2.26, 14.03], [0.02, 2.3, 14.84], [-9.8, 3.4, 15.72], [-13.64, -1.01, 17.25], [-0.1, 0.11, 18.07], [-11.78, -2.31, 18.78], [-1.96, 5.66, 7.46], [-11.76, -0.0, 8.4], [-0.01, 4.52, 9.17], [-11.76, 0.0, 10.74], [-13.71, 1.13, 11.62], [-1.96, 5.66, 12.48], [-13.71, 1.15, 14.03], [-1.96, 5.65, 14.82], [-11.75, 0.02, 15.73], [-1.98, 5.6, 17.25], [-2.0, 3.39, 18.01], [-0.01, 4.62, 18.67], [-10.96, 1.42, 30.88], [-11.81, 3.76, 29.94], [-10.09, 2.49, 28.43], [-12.67, 2.7, 27.57], [-10.96, 1.43, 26.01], [-11.82, 3.76, 25.19], [-10.08, 2.48, 23.63], [-12.61, 2.66, 22.78], [-9.34, 3.65, 21.38], [-11.82, 3.82, 20.4], [-9.24, 3.54, 30.88], [-10.1, -0.91, 29.94], [-8.38, 4.62, 28.43], [-10.96, -1.97, 27.57], [-9.24, 3.55, 26.01], [-10.1, -0.91, 25.2], [-8.33, 4.62, 23.62], [-10.96, -1.96, 22.86], [-7.46, -0.88, 21.28], [-9.97, -0.94, 20.41], [-12.67, -0.7, 30.88], [-13.53, 1.64, 29.94], [-11.81, 0.37, 28.43], [-0.67, 3.97, 27.57], [-12.67, -0.69, 26.01], [-13.53, 1.66, 25.18], [-11.81, 0.37, 23.64], [-0.64, 3.99, 22.83], [-10.98, 1.44, 21.16], [-13.46, 1.51, 20.37], [-0.67, 0.58, 30.88], [-1.53, 2.91, 29.94], [-13.52, -1.75, 28.43], [-2.38, 1.85, 27.57], [-0.67, 0.58, 26.01], [-1.53, 2.93, 25.19], [-13.55, -1.78, 23.62], [-2.39, 1.86, 22.85], [-12.55, -0.74, 21.28], [-1.25, 2.64, 20.56], [-4.1, 3.12, 30.88], [-4.95, 5.45, 29.94], [-3.23, 4.19, 28.43], [-5.81, 4.4, 27.57], [-4.1, 3.13, 26.01], [-4.96, 5.46, 25.17], [-3.28, 4.19, 23.56], [-5.83, 4.41, 22.79], [-2.32, 5.06, 21.05], [-4.82, 5.29, 20.37], [-2.39, 5.24, 30.88], [-3.24, 0.79, 29.94], [-1.52, 6.31, 28.43], [-4.1, -0.27, 27.57], [-2.39, 5.25, 26.01], [-3.26, 0.79, 25.18], [-1.59, 6.27, 23.6], [-4.13, -0.26, 22.76], [-0.59, 0.37, 21.3], [-3.01, 0.66, 20.47], [-5.81, 1.0, 30.88], [-6.67, 3.33, 29.94], [-4.95, 2.07, 28.43], [-7.53, 2.28, 27.57], [-5.82, 1.0, 26.01], [-6.66, 3.32, 25.17], [-4.96, 2.06, 23.53], [-7.5, 2.24, 22.77], [-4.02, 3.01, 21.05], [-7.03, 3.61, 20.48], [-7.53, -1.12, 30.88], [-8.38, 1.21, 29.94], [-6.66, -0.05, 28.43], [-9.24, 0.16, 27.57], [-7.53, -1.12, 26.01], [-8.38, 1.21, 25.19], [-6.62, -0.01, 23.6], [-9.26, 0.16, 22.85], [-5.82, 1.09, 20.7], [-8.62, 1.42, 20.44]], "largest_force_eV_per_A": 0.031}, "notes_on_the_results": {"warnings": ["The joined cell has rearranged, moving an atom of H in PrH₂ by 1.9 Å, and another search could end elsewhere."]}, "run_times": ["structure search with the learned potential PET-MAD and D3 (164 atoms): 255 s on 16 vCPUs (AMD EPYC).", "r²SCAN+rVV10 relaxation of a slab in our DFT code, 3 runs (80 to 164 atoms): 95 to 442 s each on 16 vCPUs (AMD EPYC).", "r²SCAN+rVV10 single point of a slab in our DFT code, 3 runs (80 to 164 atoms): 46 to 270 s each on 16 vCPUs (AMD EPYC, Intel Xeon)."]}